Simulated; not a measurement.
{"material": "amorphous Ti₅₉Si₂₉Hf₁₂ oxide", "family": "amorphous high-κ oxides", "design": {"base": "Ti", "second": "Hf", "second_percent": 12, "third": "Si", "third_percent": 29, "fourth": null, "fourth_percent": 0, "nitrogen": 0}, "nominal_atomic_percent": {"Hf": 4.0, "O": 66.67, "Si": 9.67, "Ti": 19.67}, "method": "One cell of this glass, which learned potentials quenched from the melt and DFT then relaxed. One cell's values scatter about the glass's. Springs kept the hot anions from pairing. So fast a quench leaves more disorder than a real glass has, and the composition may really crystallise or unmix. VASP then calculated the cells in r²SCAN+rVV10 at one k-point, without spin. A cell counts as relaxed if no force is over 0.15 eV/Å. A learned potential proposes how the ions follow a strain or a field, and directions in which it slides are pinned. That can leave one cell's modulus a fifth too high. The moduli are Voigt's averages, an upper bound. Neighbours are counted within 1.32 times the cation's usual distance to its three nearest anions, and their means are over the cations. The mean bond length averages each kind of bond's median. The formation energy is from the elements' crystals and molecules, whose runs had their own cutoff and k-meshes, with no correction. The electrons' responses are plain r²SCAN's. The spectrum is of independent electrons on a finer mesh, with the empty bands raised by HSE06's shift. Tauc's line is fitted where α is 30,000 to 200,000 per cm, and no gap is given where it ends well below the cells' lowest transitions. The index is at 633 nm, from ε∞ in a finite field, with that spectrum's dispersion.", "check_against_measurements": {"summary": "Against measurements on dense films and bulk glasses of oxides and oxynitrides, this method's mean error, and its root-mean-square error in a change, were: density 1% low and 5% (45 cases); Young's modulus 18% low and 21% (29 cases); index 1% high and 3% (34 cases); dielectric constant κ 3% low and 37% (76 cases); Tauc gap 13% low and 23% (31 cases, and 1 with no value). Over amorphous materials of all sorts, they were 1% high and 2% for 50 bond lengths, and 1% high and 13% for 53 coordination numbers. No formation energy or thermal conductivity was compared.", "properties": {"density": {"bar": "met", "least_change_taken_as_resolved": "12%"}, "Young's modulus": {"bar": "missed, with an error in a change of 21% (23% among films), against a bar of 11% and 64% for predicting no change", "least_change_taken_as_resolved": "26%"}, "refractive index": {"bar": "missed, with an error in a change of 4.1% among films, against a bar of 3.5% and 19% for predicting no change", "least_change_taken_as_resolved": "7%"}, "dielectric constant κ": {"bar": "missed, with an error in a change of 37% (45% among films), against a bar of 15% and 90% for predicting no change", "least_change_taken_as_resolved": "57%"}, "Tauc gap": {"bar": "missed, with an error in a change of 23%, against a bar of 9% and 39% for predicting no change", "least_change_taken_as_resolved": "26%"}, "mean bond length": {"bar": "missed, with an error in a change of 2.7% among films, against a bar of 2% and 22% for predicting no change", "least_change_taken_as_resolved": "4%"}, "mean coordination number": {"bar": "missed, with an error in a change of 13% (15% among films), against a bar of 10% and 69% for predicting no change", "least_change_taken_as_resolved": "17%"}}}, "atoms_in_the_cell": {"Hf": 4, "O": 68, "Si": 10, "Ti": 20}, "density_g_per_cm3": 3.91, "youngs_modulus_gpa": 81.036, "mean_coordination": 4.941, "mean_bond_length_angstrom": 1.856, "formation_energy_ev_per_atom": -3.218, "static_dielectric_constant": 15.015, "refractive_index": 2.024, "tauc_gap_ev": 4.287, "bulk_modulus_gpa": 65.194, "shear_modulus_gpa": 31.34, "electronic_dielectric_constant": 3.92, "hse06_gap_between_levels_at_gamma_ev": 4.298, "failures": [], "structure_from_the_learned_potential": {"cubic_cell_side_angstrom": 10.924, "positions_angstrom": {"Hf": [[4.022, 7.189, 7.763], [7.187, 3.504, 1.114], [5.754, 1.343, 7.524], [2.673, 5.674, 10.859]], "O": [[10.624, 10.166, 4.863], [7.618, 1.809, 8.261], [5.43, 4.1, 2.331], [3.215, 2.439, 2.941], [6.253, 2.116, 5.549], [0.442, 8.856, 0.336], [6.342, 4.895, 4.953], [2.028, 4.95, 4.248], [1.907, 9.64, 6.272], [9.613, 5.384, 8.641], [5.861, 8.868, 4.665], [7.751, 5.143, 2.289], [1.5, 1.78, 0.633], [3.808, 1.885, 6.811], [2.174, 7.096, 6.907], [1.798, 10.102, 2.295], [0.773, 7.765, 3.75], [7.102, 9.87, 2.486], [2.874, 0.393, 4.237], [7.089, 8.121, 9.521], [10.5, 5.728, 1.989], [2.452, 4.734, 1.692], [4.36, 6.23, 3.222], [6.151, 4.279, 10.466], [2.127, 1.693, 8.851], [1.219, 8.75, 8.633], [4.728, 8.634, 2.36], [4.205, 3.501, 4.898], [0.904, 6.561, 10.145], [9.694, 10.907, 7.469], [3.871, 5.622, 9.022], [6.942, 7.298, 2.863], [8.507, 8.968, 5.076], [10.159, 1.541, 10.098], [7.93, 2.733, 3.102], [8.942, 1.392, 5.024], [10.683, 7.997, 6.458], [5.567, 3.893, 7.428], [0.663, 1.325, 3.436], [4.843, 10.892, 5.936], [5.645, 9.918, 0.276], [8.515, 9.503, 0.313], [8.735, 4.082, 10.877], [8.81, 6.836, 0.31], [5.428, 8.417, 7.089], [9.539, 8.538, 2.496], [9.316, 0.254, 2.32], [1.248, 1.473, 6.329], [7.147, 10.512, 6.532], [2.128, 3.835, 7.176], [4.776, 2.13, 9.293], [9.445, 6.438, 4.146], [3.352, 3.735, 10.474], [4.117, 5.672, 6.232], [6.665, 1.612, 0.824], [3.808, 0.892, 0.861], [0.251, 5.343, 5.946], [10.293, 2.863, 7.664], [5.46, 10.658, 8.592], [3.986, 8.284, 9.377], [10.333, 3.685, 3.943], [2.408, 7.425, 1.599], [8.469, 4.098, 6.095], [0.449, 3.986, 10.517], [5.315, 0.799, 3.264], [10.157, 2.653, 1.523], [4.405, 6.464, 0.616], [9.766, 8.161, 9.313]], "Si": [[1.178, 8.44, 7.047], [0.376, 8.109, 9.851], [6.171, 8.693, 3.13], [8.656, 9.802, 1.888], [8.482, 8.169, 10.295], [5.106, 4.387, 5.939], [5.845, 9.626, 6.079], [3.989, 7.245, 1.957], [2.317, 2.194, 7.313], [0.088, 2.49, 0.155]], "Ti": [[6.16, 5.527, 3.241], [5.532, 0.4, 1.411], [0.995, 8.558, 2.089], [9.891, 4.484, 7.075], [4.939, 4.02, 9.271], [1.316, 0.097, 5.187], [3.184, 1.935, 10.336], [2.109, 5.237, 6.053], [2.113, 1.002, 2.39], [9.95, 5.244, 10.404], [10.106, 8.201, 4.728], [9.768, 1.883, 3.068], [7.782, 2.838, 4.939], [8.933, 10.602, 5.857], [5.555, 9.203, 9.575], [9.364, 1.5, 8.442], [8.948, 6.592, 2.287], [0.063, 5.247, 3.837], [3.476, 4.201, 3.018], [4.424, 1.423, 4.655]]}}, "structure_relaxed_by_dft": {"cubic_cell_side_angstrom": 10.889, "positions_angstrom": {"Hf": [[4.055, 7.142, 7.725], [7.194, 3.449, 1.125], [5.747, 1.339, 7.521], [2.683, 5.688, 10.804]], "O": [[10.59, 10.115, 4.805], [7.611, 1.831, 8.227], [5.409, 4.067, 2.318], [3.183, 2.447, 2.879], [6.23, 2.095, 5.546], [0.428, 8.842, 0.354], [6.325, 4.826, 4.923], [2.027, 4.943, 4.234], [1.923, 9.627, 6.227], [9.573, 5.415, 8.588], [5.866, 8.824, 4.675], [7.724, 5.123, 2.252], [1.463, 1.776, 0.647], [3.796, 1.858, 6.806], [2.193, 7.092, 6.908], [1.772, 10.044, 2.363], [0.753, 7.653, 3.741], [7.082, 9.844, 2.484], [2.88, 0.418, 4.22], [7.048, 8.07, 9.485], [10.473, 5.714, 1.966], [2.45, 4.763, 1.673], [4.354, 6.209, 3.214], [6.11, 4.236, 10.479], [2.085, 1.681, 8.821], [1.223, 8.789, 8.618], [4.695, 8.629, 2.403], [4.185, 3.45, 4.876], [0.913, 6.565, 10.091], [9.699, 10.876, 7.424], [3.891, 5.596, 9.002], [6.919, 7.271, 2.837], [8.472, 8.933, 5.063], [10.109, 1.515, 10.07], [7.885, 2.73, 3.098], [8.941, 1.409, 5.002], [10.669, 7.989, 6.457], [5.539, 3.834, 7.41], [0.668, 1.331, 3.393], [4.833, 10.836, 5.929], [5.59, 9.822, 0.309], [8.472, 9.49, 0.301], [8.676, 4.085, 10.797], [8.785, 6.83, 0.308], [5.473, 8.373, 7.102], [9.501, 8.517, 2.495], [9.291, 0.274, 2.309], [1.235, 1.478, 6.276], [7.146, 10.504, 6.518], [2.128, 3.829, 7.154], [4.748, 2.088, 9.295], [9.396, 6.405, 4.13], [3.31, 3.715, 10.427], [4.121, 5.641, 6.202], [6.631, 1.567, 0.793], [3.753, 0.85, 0.876], [0.253, 5.357, 5.931], [10.288, 2.871, 7.641], [5.477, 10.61, 8.585], [3.926, 8.251, 9.328], [10.308, 3.684, 3.924], [2.395, 7.418, 1.59], [8.431, 4.094, 6.088], [0.426, 3.976, 10.464], [5.311, 0.79, 3.249], [10.06, 2.679, 1.508], [4.413, 6.482, 0.611], [9.733, 8.162, 9.268]], "Si": [[1.204, 8.443, 7.04], [0.377, 8.116, 9.82], [6.158, 8.668, 3.136], [8.633, 9.788, 1.876], [8.448, 8.152, 10.251], [5.088, 4.336, 5.92], [5.859, 9.586, 6.085], [3.972, 7.244, 1.961], [2.298, 2.185, 7.283], [0.053, 2.491, 0.159]], "Ti": [[6.149, 5.49, 3.219], [5.497, 0.371, 1.408], [0.964, 8.516, 2.103], [9.858, 4.49, 7.051], [4.919, 3.978, 9.266], [1.319, 0.102, 5.135], [3.144, 1.912, 10.299], [2.096, 5.237, 6.038], [2.143, 0.989, 2.345], [9.907, 5.239, 10.351], [10.067, 8.162, 4.737], [9.772, 1.889, 3.078], [7.744, 2.84, 4.925], [8.923, 10.581, 5.823], [5.512, 9.146, 9.556], [9.354, 1.5, 8.403], [8.908, 6.577, 2.276], [0.077, 5.258, 3.793], [3.463, 4.196, 2.997], [4.435, 1.398, 4.665]]}}, "run_times": ["melt and quench on the learned potential PET-MAD-S 1.6 (with VASP's single points, to correct its pressure), 6 runs (99 to 102 atoms): 7,094 to 8,251 s each on 4 vCPUs (AMD EPYC).", "r²SCAN+rVV10 relaxation in VASP, 6 runs (99 to 102 atoms): 522 to 8,890 s each on 16 vCPUs (AMD EPYC, Intel Xeon).", "r²SCAN response to a field in VASP, 4 runs (99 to 102 atoms): 1,360 to 2,743 s each on 16 vCPUs (AMD EPYC, Intel Xeon).", "r²SCAN response to a field in VASP (again, by damped steps, as the Born charges had missed their sum rule) (102 atoms): 3,021 s on 16 vCPUs (AMD EPYC).", "r²SCAN+rVV10 force constants in VASP, 4 runs (99 to 102 atoms): 873 to 1,885 s each on 16 vCPUs (AMD EPYC, Intel Xeon).", "r²SCAN+rVV10 elastic constants in VASP, 6 runs (99 to 102 atoms): 1,281 to 2,175 s each on 16 vCPUs (AMD EPYC, Intel Xeon).", "HSE06 levels in VASP, 4 runs (99 to 102 atoms): 233 to 257 s each on 16 vCPUs (AMD EPYC, Intel Xeon).", "r²SCAN optical spectrum in VASP, 4 runs (99 to 102 atoms): 793 to 931 s each on 16 vCPUs (AMD EPYC)."]}